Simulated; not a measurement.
{"formula": "GaAs", "space_group": "P6_3mc", "property": "self-trapping of a carrier as a small polaron", "of": {"carrier": "electron"}, "method": {"name": "r²SCAN supercell at one k-point, searched from several distortions in PBEsol, with the carrier's self-interaction avoided by taking its energy from an orbital of the distorted, neutral cell and its forces from a run with a twentieth of it", "program": "VASP 6.6.1, with our DFT code for the permittivities", "known_error": "In 34 cases in oxides and halides, of which only three were free holes, it agreed with measurement on whether a carrier traps itself."}, "notes": ["A starting distortion around a single atom was calculated for Ga, and for no other element."], "structure": {"cell": {"a": 3.994, "c": 6.587}, "sites": [["Ga", "2b", "1/3", "2/3", 0], ["As", "2b", "1/3", "2/3", 0.3739]], "relaxed_in": "r²SCAN", "starting_structure": "a calculated one from the Open Quantum Materials Database"}, "values": {"trapping_energy_eV": 0.0}, "ground_state": {"method": "r²SCAN", "program": "our DFT code", "energy_above_hull_meV_per_atom": 11, "magnetic_order": "none"}, "notes_on_the_results": {"notes": ["The supercell has 48 atoms, and its images lie 10.4 Å apart. In that cell, at one mean-value k-point, away from Γ, VASP relaxed two starting distortions with PBEsol, in which none bound the electron, and then the likeliest of them with r²SCAN. In r²SCAN, at that k-point, the undistorted cell's lowest empty orbital is 66% on Ga and 34% on As, counting only what lies within spheres about the atoms, which would miss much of it if it is s-like.", "No self-trapped electron was found. From the likeliest starting structure it spread too far to count as localised in both functionals, even when the forces that it exerts on the atoms were artificially increased. So the trapping energy is given as 0. A large polaron, wider than the cell, isn't ruled out.", "The remaining notes are on the crystal's structure and ground state.", "The crystal lies 11 meV per atom above another structure of this formula, a measured one (COD 9008845) in space group F-43m.", "At its size, the gap in r²SCAN is typically 20 to 40% too narrow, by our tests, and can be under half the real one."]}, "run_times": {"this_property": ["Our DFT code, r²SCAN single point (4 atoms, 144 k-points): 5 s on 4 vCPUs (AMD EPYC).", "Our DFT code, r²SCAN DFPT Γ-point phonons, permittivity and Born charges with their ground state (4 atoms, 320 k-points, 1,152-point k-mesh for the density and further k-points of its own for the field's response): 88 s on 4 vCPUs (AMD EPYC)."]}}